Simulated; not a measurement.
{"formula": "Pt2AuIn2", "space_group": "P4/mbm", "property": "Mössbauer parameters", "of": {"nucleus": "197Au"}, "method": {"name": "r²SCAN", "program": "dft", "known_error": "Those of linear gold(I) were 11 to 38% too small, and those of square-planar gold(III) up to 1.9 mm/s off, most of all where the measured one is near zero."}, "notes": ["Spin–orbit coupling is left out, which can move the gradients at and beside Pt, Au and In. In our tests it moved some heavy elements' by next to nothing, and Bi's in Bi₂Se₃ by over half."], "structure": {"cell": {"a": 7.34, "c": 3.444}, "sites": [["Pt", "4g", 0.1404, 0.6404, 0], ["Au", "2a", 0, 0, 0], ["In", "4h", 0.34, 0.84, 0.5]], "relaxed_in": "r²SCAN", "starting_structure": "a calculated one from the Alexandria database"}, "values": {"sites": {"Au": {"isomer_shift_mm_per_s": null, "quadrupole_splitting_mm_per_s": 2.41, "Vzz_1e21_V_per_m2": 22.8, "asymmetry": 0, "Vzz_axis": "along c"}}}, "ground_state": {"method": "r²SCAN", "program": "dft", "energy_above_hull_meV_per_atom": 69, "magnetic_order": "none"}, "notes_on_the_results": {"notes": ["The parameters are for atoms at rest. Velocities are for the γ ray of 77.3 keV. The splitting has the sign of eQVzz, for the ground level's tabulated quadrupole moment Q of +547 mb (Stone, IAEA, INDC(NDS)-0833, 2021).", "At Au the isomer shift comes out as +1.01 mm/s.", "By Löwdin's projections in the DFT code, Au's d orbitals hold 9.72 electrons, and dxy + dx²−y² − (dxz + dyz)/2 − dz² is −0.07, with z along the axis of Vzz. These counts move charge from anions to cations, so they compare only between sites with like neighbours, and to about 0.03 electron. A positive imbalance makes Vzz more positive, but uneven p orbitals, which aren't counted, often outweigh it.", "The isomer shift is against a source in Pt, from the density at the nucleus by a straight line that is fitted to the measured shifts of 12 sites. It misses those by nearly a fifth of their range, so the shift isn't given as a value."]}, "run_times": {"this_property": ["r²SCAN single point with electric field gradients (10 atoms, 2,048 k-points): 4.2 min on 4 vCPUs (Intel Xeon).", "r²SCAN single point with electric field gradients on a coarser k-mesh as a check (10 atoms, 936 k-points): 25 s on 4 vCPUs (Intel Xeon).", "r²SCAN single point (10 atoms, 450 k-points): 28 s on 4 vCPUs (AMD EPYC).", "Together these used 20 vCPU-minutes."]}}